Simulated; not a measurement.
{"formula": "Cu4TeSeS2", "space_group": "I-4", "property": "optical response and colour of a metal", "method": {"name": "r²SCAN", "program": "dft", "known_error": "In our tests on 21 metals, its reflectance near 633 nm missed the measured one by 4 percentage points in the median, but by 19 to 28 in copper, TiN and AuAl₂, and in an earlier test by 38 in VN."}, "notes": ["The spectrum is that of independent particles, without local fields or spin–orbit coupling. The free electrons' damping isn't calculated, but taken as 0.1 eV. The transitions between bands are smeared by 0.1 eV, and their lifetimes, which would smooth peaks and dips, are left out.", "A reflectance is a flat surface's at normal incidence, and the colour is that of its mirror reflection in daylight. They and ε are means over polarisations. The film is free-standing and has that mean ε, and the sunlight is AM1.5G. The sphere is far smaller than the wavelength, and a value for a range is a mean over photon energy. The dip is the lowest clear local minimum from 390 to 750 nm, and its place is only rough.", "r²SCAN puts the filled d bands of Cu too high, so any transitions from them begin too low, in a true metal by some tenths of an eV.", "The lowest plasmon is taken as the first energy at which ε₁ rises through zero with an ε₂ under 2, or under 5 if that zero is sharp. The strongest peak of energy loss can lie far higher."], "caution": "Some of these results are doubtful; see the notes after them.", "structure": {"cell": {"a": 5.393, "c": 10.806}, "sites": [["Cu", "8g", 0.214, 0.2355, 0.6315], ["Te", "2a", 0, 0, 0], ["Se", "2c", 0, 0.5, 0.25], ["S", "2b", 0, 0, 0.5], ["S", "2d", 0, 0.5, 0.75]], "relaxed_in": "r²SCAN", "starting_structure": "a calculated one from the Alexandria database"}, "values": {"unscreened_plasma_energy_of_free_electrons_eV": 4.02, "least_unscreened_plasma_energy_over_polarisations_eV": 3.94, "polarisation_of_plasmon_and_onset": "none, as they are those of the mean ε", "lowest_plasmon_eV": 2.52, "interband_onset_eV": null, "width_of_clear_window_above_plasmon_eV": 0.05, "reflectance_percent": {"450 nm": 16, "550 nm": 73, "633 nm": 82, "650 nm": 83}, "permittivity_at_633_nm": {"ε1": -5.8, "ε2": 1.7}, "dip_in_reflectance": {"wavelength_nm": 480, "reflectance_percent": 8}, "interband_ε2": {"0.5 eV": 77, "0.75 eV": 31, "1 eV": 11, "1.25 eV": 5.4, "1.5 eV": 3.0, "2 eV": 1.4, "3 eV": 2.4, "5 eV": 2.6}, "plasmonic_quality_−ε1/ε2_at_633_nm": 3.5, "colour_CIELAB": {"L*": 86, "a*": -3, "b*": 65, "C*": 66}, "sunlight_absorbed_by_an_opaque_piece_percent": 28, "daylight_through_a_10_nm_film_percent": 84, "width_of_hyperbolic_range_eV": 0.0, "absorption_of_a_small_sphere_in_water_um2_per_um3": {"400 to 700 nm": 57, "700 to 1350 nm": 3.9}, "mean_interband_ε2_from_800_to_2500_nm": 20}, "ground_state": {"method": "r²SCAN", "program": "dft", "energy_above_hull_meV_per_atom": 19, "magnetic_order": "none"}, "notes_on_the_results": {"notes": ["The free electrons' plasma energy is 4.02 eV (3.9 across c and 4.2 along c). With the transitions between bands, the lowest plasmon lies at 2.52 eV, where the mean ε₁ rises through zero and ε₂, with the free electrons' part, is 0.86. By axis, the lowest plasmons are: 2.52 eV across c and 2.53 eV along c.", "Up to 8 eV, the mean ε₂ of the transitions between bands has local peaks of 2.8 at 2.9 eV and 9.5 at 5.9 eV. It is already over 1 at 0.3 eV, the lowest energy that is looked at, so no onset is given. But it falls under 1 higher up. Counting only energies below 5 eV, it stays there longest from 2.16 eV, and that stretch ends at 2.57 eV. It stays under 1 from the plasmon up to 2.57 eV, which is a clear window of 0.05 eV, less than the transitions are smeared by.", "Between 0.5 and 5 eV, a small sphere of it in water absorbs with its most prominent peak at 2.18 eV, where its cross-section for each volume is 207 μm² per μm³ and ε is −3.4 + 1.1i. The sphere's plasmon needs ε₁ near −3.5 and a small ε₂.", "From 6.35 eV to 6.57 eV, ε₁ is negative for one polarisation and positive for another. But to count as hyperbolic it has to be larger in size than ε₂ in both, and no such range is 0.05 eV wide. Within that stretch it comes nearest at 6.44 eV, where ε is −0.27 + 6.7i across c and 0.55 + 6.2i along c."]}, "run_times": {"this_property": ["r²SCAN single point with independent-particle optics (8 atoms, 432 k-points, 108 bands, k·p interpolation between the k-points): 2.0 min on 4 vCPUs (AMD EPYC)."]}}